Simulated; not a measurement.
{"formula": "Cs3Y2PuSe6", "space_group": "C2/m", "property": "band gap", "method": {"name": "HSE06, without phonons or spin–orbit coupling", "program": "dft", "known_error": "We have no test on such magnets, and in our tests on four magnetic dioxides of actinides HSE06 missed the measured gap by 0.3 eV on average."}, "notes": ["The least direct gap is taken within one spin.", "Spin–orbit coupling, which is left out, splits a partly filled f shell, and may change this gap markedly.", "Coordinates of k are in the reciprocal axes of the conventional cell.", "The remaining notes are on the crystal's structure and ground state.", "A partly filled 5f shell has several states in r²SCAN, and a calculation can end in one that is up to 0.1 eV per atom above the lowest, with another gap and another ranking of the magnetic orders.", "r²SCAN puts the filled 5f levels of plutonium too high and the empty ones too low, so the real gap may be much wider than r²SCAN's.", "r²SCAN+rVV10 can choose the wrong magnetic order, or give one to a crystal that really has none."], "caution": "The crystal's structure or ground state is in some doubt; see the notes after the results.", "values": {"band_gap_eV": 2.17, "gap_type": "indirect", "valence_top_at": "Γ", "conduction_bottom_at": "zone-boundary point k = (0.5, 0.5, −0.5)", "least_direct_gap_eV": 2.75, "least_direct_gap_at": "zone-boundary point k = (0.5, 0.5, −0.5)", "band_gap_with_spin_orbit_eV": null}, "structure": {"cell": {"a": 7.355, "b": 12.8, "c": 8.66, "beta": 106.53}, "sites": [["Cs", "2a", 0, 0, 0], ["Cs", "4g", 0, 0.3341, 0], ["Y", "4h", 0, 0.1667, 0.5], ["Pu", "2d", 0, 0.5, 0.5], ["Se", "4i", 0.2239, 0, 0.6872], ["Se", "8j", 0.2313, 0.3304, 0.6874]], "relaxed_in": "r²SCAN+rVV10", "starting_structure": "a calculated one from the Alexandria database"}, "ground_state": {"method": "r²SCAN+rVV10", "program": "dft", "energy_above_hull_meV_per_atom": 2, "band_gap_eV": 0.99, "band_gap_with_spin_orbit_eV": 0.84, "magnetic_order": "ferromagnetic", "kind_of_order_is_decided_in_this_method": false}, "notes_on_the_results": {"notes": ["Both edges belong to the majority spin.", "HSE06 with spin–orbit coupling isn't set up here for magnets. The change that the coupling makes in r²SCAN+rVV10 would leave a gap of 2.02 eV, but what it does to this partly filled shell there needn't hold in HSE06.", "The remaining notes are on the crystal's structure and ground state.", "The ground state's moments on plutonium are the spins alone, without the orbital moments that spin–orbit coupling brings. The real moments on plutonium, and their order, may be quite different, or they may vanish.", "The magnetic order is undecided, since the lowest states are too close to rank with confidence."]}, "run_times": {"this_property": ["HSE06 single point with band energies, 2 runs (12 atoms, 3×3×3 k-mesh, bands at 6 k-points, spin-polarised): 8.4 to 48 min each on 16 vCPUs (Intel Xeon).", "PBEsol+U single point, 2 runs (12 atoms, 8 k-points, spin-polarised): 30 to 53 s each on 4 vCPUs (Intel Xeon).", "PBEsol+U search for the lowest filling of the orbitals (12 atoms, 8 k-points, spin-polarised, light settings): 7.3 min on 4 vCPUs (Intel Xeon).", "Together these used 16 vCPU-hours."]}}